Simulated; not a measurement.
{"formula": "RaRh2O6", "space_group": "P-31m", "property": "relaxed structure and formation energy", "method": {"name": "r²SCAN", "program": "dft", "known_error": "On oxides and halides in our tests, it missed measured formation enthalpies by 0.07 eV per atom and volumes by 1% on average."}, "notes": ["A learned potential took the relaxation's first steps, and DFT finished it. No distortion of lower symmetry was looked for, except any that an order of spins or orbitals brings, so the crystal may be unstable against one.", "The values with spin–orbit coupling rest on a further run, with no atom moved and the spins started along c. All the others leave it out.", "The hull is built from a list of measured and predicted phases of these elements, in the same method. Most of those were relaxed by a learned potential and then loosely by DFT, which in a few left the potential's cell as it was.", "In our tests the cohesive energies of 22 transition metals missed by 0.4 eV per atom on average, and a compound carries its elements' errors in proportion.", "The formation energy is relative to bcc Ra, fcc Rh and O₂ molecules.", "Our list of phases has no other structure of this formula, so none was compared.", "Nearly all the compounds of Ra from which the hull is built are copies of like elements' compounds, so a missing competing phase is likelier than usual.", "Radium has no stable isotope, so this crystal is radioactive.", "Its gap is called direct or indirect in the zone of the magnetic cell, which is twice as large as the crystal's primitive cell and folds its bands.", "The magnetic orders were compared without spin–orbit coupling, which is strong on Rh, and can change which is lowest.", "r²SCAN can choose the wrong magnetic order, or give one to a crystal that really has none."], "caution": "Some of these results are doubtful; see the notes after them.", "structure": {"cell": {"a": 5.245, "c": 5.758}, "sites": [["Ra", "1a", 0, 0, 0], ["Rh", "2d", "1/3", "2/3", 0.5], ["O", "6k", 0.3988, 0, 0.3105]], "relaxed_in": "r²SCAN", "before_relaxation": {"source": "a guess, made by putting other elements into another crystal's structure, with its cell estimated from like compounds, by learned potentials and a fit to DFT's volumes", "space_group": "P-31m", "cell": {"a": 5.277, "c": 5.624}, "sites": [["Ra", "1a", 0, 0, 0], ["Rh", "2d", "1/3", "2/3", 0.5], ["O", "6k", 0.3868, 0, 0.3098]]}}, "values": {"formation_energy_eV_per_atom": -1.296, "energy_above_hull_meV_per_atom": 36, "cohesive_energy_eV_per_atom": 4.56, "band_gap_eV": 0.06, "gap_is_direct": true, "least_direct_gap_eV": 0.06, "density_g_per_cm3": 6.39, "volume_Å3_per_atom": 15.24, "magnetic_order": "antiferromagnetic", "kind_of_order_is_decided_in_this_method": true, "net_moment_μB_per_formula_unit": 0.0, "formation_energy_with_spin_orbit_eV_per_atom": -1.3, "band_gap_with_spin_orbit_eV": 0.0, "dimensions_of_bonding": 3, "is_polar": false, "nearest_neighbours_Å": {"Rh–O": 1.94, "Ra–O": 2.75}, "neighbours": {"Ra": "6 O at 2.75 Å [RaO₆ octahedron, angles 82 to 98°; 6 more O at 3.62 Å]", "Rh": "6 O at 1.94 Å [RhO₆ octahedron, angles 77 to 102°]", "O": "2 Rh at 1.94 Å (103° apart) and 1 Ra at 2.75 Å"}, "shortest_distances_of_other_pairs_Å": {"Rh–Rh": 3.03}, "lowest_mixture_of_other_formulas": [{"formula": "RaRhO3", "space_group": "P6_3/mmc", "share_of_atoms": 0.556, "formation_energy_eV_per_atom": -1.818, "structure_is_by_analogy": true}, {"formula": "RhO2", "space_group": "P4_2/mnm", "share_of_atoms": 0.333, "formation_energy_eV_per_atom": -0.956, "structure_is_from": "the Materials Project"}, {"formula": "O2", "space_group": "C2/m", "share_of_atoms": 0.111, "formation_energy_eV_per_atom": -0.028, "structure_is_from": "the Materials Project"}], "energy_above_that_mixture_meV_per_atom": 36}, "notes_on_the_results": {"notes": ["Through its 6 O, Ra shares corners with 12 Rh. Through its 6 O, Rh shares edges with 3 Rh, and corners with 6 Ra.", "The relaxed crystal is itself among the listed phases, one built by analogy with a form of BaRh₂O₆.", "With spin–orbit coupling any gap is at most 0.02 eV.", "Without a U, the gap in r²SCAN of a compound with moments on an open d shell can be several times too narrow."]}, "run_times": {"relaxation_and_ground_state": ["The learned potential PET-MAD, first guess at the structure, which DFT may not use (9 atoms): 10 s on 4 vCPUs (AMD EPYC).", "r²SCAN single point, 11 runs: from 7 s (9 atoms, 150 k-points, light settings) to 1.8 min (9 atoms, 150 k-points, spin-polarised, light settings) on 4 vCPUs (Intel Xeon), summing to 6.5 min.", "r²SCAN single point, 5 runs (18 atoms, spin-polarised): from 23 s to 41 s (both of those: 90 k-points, light settings) on 16 vCPUs (Intel Xeon), summing to 2.5 min.", "r²SCAN relaxation, with its SCF unconverged (9 atoms, 7×7×7 k-mesh, spin-polarised, 1 step): 77 s on 16 vCPUs (Intel Xeon).", "r²SCAN relaxation, 4 runs: from 11 s (9 atoms, 7×7×7 k-mesh, 4 steps) to 2.8 min (9 atoms, 7×7×7 k-mesh, spin-polarised, 7 steps) on 16 vCPUs (Intel Xeon), summing to 5.3 min.", "r²SCAN single point with band energies, 3 runs (18 atoms, spin-polarised): from 22 s (147 k-points, bands at 9 k-points) to 84 s (500 k-points, bands at 126 k-points) on 16 vCPUs, summing to 2.4 min.", "r²SCAN+SOC single point with band energies (18 atoms, 147 k-points, bands at 9 k-points): 6.3 min on 16 vCPUs (Intel Xeon).", "Together these used 5.2 vCPU-hours."]}}